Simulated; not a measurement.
{"formula": "Cu2PdSn", "space_group": "P4/mmm", "property": "band gap", "method": {"name": "HSE06, without phonons or spin–orbit coupling", "program": "dft", "known_error": "In our tests HSE06 closed several narrow gaps, of up to 0.3 eV, and an optical one of 0.75 eV. A zero can also be false where the real crystal has a lower symmetry."}, "values": {"band_gap_eV": 0.0, "band_gap_with_spin_orbit_eV": null}, "structure": {"cell": {"a": 3.889, "c": 3.889}, "sites": [["Cu", "2e", 0, 0.5, 0.5], ["Pd", "1a", 0, 0, 0], ["Sn", "1c", 0.5, 0.5, 0]], "relaxed_in": "r²SCAN", "starting_structure": "a calculated one from the Alexandria database"}, "ground_state": {"method": "r²SCAN", "program": "dft", "energy_above_hull_meV_per_atom": 103, "band_gap_eV": 0.0, "band_gap_with_spin_orbit_eV": 0.0, "magnetic_order": "none"}, "notes_on_the_results": {"notes": ["HSE06 with spin–orbit coupling wasn't run, since so plain a metal would have no gap with it either."]}, "run_times": {"this_property": ["HSE06 single point with band energies (4 atoms, 250 k-points, bands at 11 k-points): 6 s on 16 vCPUs (AMD EPYC)."]}}